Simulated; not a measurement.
{"formula": "CaLaRhCu", "space_group": "Amm2", "property": "Bader charges", "method": {"name": "r²SCAN, with Bader's analysis of the density", "program": "our DFT code", "known_error": "In our tests on over 100 crystals, our DFT code's and VASP's mean charges of an element differed by 0.01 e in the median, and by about 0.3 e at most, in perchlorates, where our DFT code's match a calculation with all the electrons."}, "notes": ["A Bader charge is not an oxidation state: in a salt it's usually smaller, and in an alloy it also counts how the atoms share the space.", "Our own script averages the atoms' charges, and gives any maximum of the density on a bond between two like atoms of a non-metal or metalloid to those atoms.", "Electrons between the atoms, as in an electride, count as an atom's unless the density has a maximum there."], "structure": {"cell": {"a": 4.602, "b": 4.025, "c": 10.301}, "sites": [["Ca", "2a", 0, 0, 0], ["La", "2b", 0.5, 0, 0.2773], ["Rh", "2b", 0.5, 0, 0.5854], ["Cu", "2a", 0, 0, 0.7052]], "relaxed_in": "r²SCAN", "starting_structure": "a calculated one from the Alexandria database"}, "values": {"mean_charges_e": {"Ca": 1.31, "La": 1.24, "Rh": -1.57, "Cu": -0.98}, "mean_basin_volumes_Å3": {"Ca": 15.1, "La": 25.3, "Rh": 30.7, "Cu": 24.3}}, "ground_state": {"method": "r²SCAN", "program": "our DFT code", "energy_above_hull_meV_per_atom": 74, "magnetic_order": "none"}, "notes_on_the_results": {"notes": ["The remaining notes are on the crystal's structure and ground state.", "Another structure of this formula, one from Alexandria in space group Amm2 too but with its atoms arranged differently, lies 45 meV per atom below the crystal."]}, "run_times": {"this_property": ["Our DFT code, r²SCAN single point with Bader charges (4 atoms, 2,352 k-points): 75 s on 4 vCPUs (Intel Xeon)."]}}